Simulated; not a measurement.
{"formula": "La4N2SeS2", "space_group": "C2/m", "property": "effective masses", "method": {"name": "r²SCAN+rVV10 without spin–orbit coupling or phonons, as the bare bands' conductivity masses, averaged over each edge's carriers at 300 K", "program": "The DFT code and BoltzTraP2 26.3.1", "known_error": "In our tests against HSE06 with spin–orbit coupling, r²SCAN's mean masses were 8% off for the electrons of 12 semiconductors and 13% off for the holes of nine, which were mostly too light."}, "notes": ["A carrier's mass is the harmonic mean over directions.", "The distance to the next band is the least at one k-point, among the states within 0.1 eV of the edge.", "Coordinates of k are in the reciprocal axes of the conventional cell.", "The remaining notes are on the crystal's structure and ground state.", "The gap in r²SCAN+rVV10 is typically 20 to 30% too narrow, by our tests."], "values": {"electron_mass_mₑ": 0.85, "electron_masses_by_direction_mₑ": {"along b": 0.45, "along c": 0.83, "normal to the bc plane": 11}, "electron_density_of_states_mass_mₑ": 1.8, "effective_density_of_conduction_states_at_300_K_per_cm3": 6.1e+19, "conduction_bottom_at": "zone-boundary point k = (1, 0, 0)", "distance_to_the_next_conduction_band_eV": 1.14, "hole_mass_mₑ": 0.88, "hole_masses_by_direction_mₑ": {"at 28° from the normal to the bc plane": 0.37, "along b": 2.1, "at 13° from [10−1]": 4.1}, "hole_density_of_states_mass_mₑ": 1.3, "effective_density_of_valence_states_at_300_K_per_cm3": 3.7e+19, "valence_top_at": "Γ", "distance_to_the_next_valence_band_eV": 0.4}, "structure": {"cell": {"a": 16.32, "b": 3.981, "c": 7.973, "beta": 120.31}, "sites": [["La", "4i", 0.2273, 0, 0.2868], ["La", "4i", 0.4779, 0, 0.6978], ["N", "4i", 0.3281, 0, 0.6271], ["Se", "2a", 0, 0, 0], ["S", "4i", 0.1182, 0, 0.6852]], "relaxed_in": "r²SCAN+rVV10", "starting_structure": "a calculated one from the Alexandria database"}, "ground_state": {"method": "r²SCAN+rVV10", "program": "dft", "energy_above_hull_meV_per_atom": 95, "magnetic_order": "none"}, "notes_on_the_results": {"notes": ["The conduction band comes within 0.02 eV of its bottom at Γ too."]}, "run_times": {"this_property": ["r²SCAN+rVV10 single point with band energies, 5 runs (9 atoms, 48 k-points): from 10 s (bands at 86 k-points) to 13 s (bands at 320 k-points) on 16 vCPUs (AMD EPYC), summing to 56 s.", "BoltzTraP2, band interpolation and Boltzmann transport (9 atoms, 3 bands, 596 irreducible k-points): 9 s on 4 vCPUs (AMD EPYC).", "Together these used 16 vCPU-minutes."]}}